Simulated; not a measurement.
{"formula": "Mg3HgO4", "space_group": "Cmmm", "property": "relaxed structure and formation energy", "method": {"name": "r²SCAN", "program": "dft", "known_error": "On oxides and halides in our tests, it missed measured formation enthalpies by 0.07 eV per atom and volumes by 1% on average. Its competing phases and elements may have used any of our builds. Put on one zero, their energies agreed within 0.13 meV per atom in nine of ten, but about one magnetic run in fifty ended in another state."}, "notes": ["The values with spin–orbit coupling rest on a further run, with no atom moved. All the others leave it out.", "The hull is built from a list of measured and predicted phases of these elements, in the same method. Most of those were relaxed by a learned potential and then loosely by DFT, which in a few left the potential's cell as it was.", "A label such as Mg1 counts that element's sites, in the structure's order.", "The formation energy is relative to hcp Mg, solid Hg and O₂ molecules.", "Our list of phases has no other structure of this formula, so none was compared.", "The gap in r²SCAN is typically 20 to 30% too narrow, by our tests."], "values": {"formation_energy_eV_per_atom": -2.16, "energy_above_hull_meV_per_atom": 171, "cohesive_energy_eV_per_atom": 4.28, "band_gap_eV": 1.26, "gap_is_direct": false, "least_direct_gap_eV": 1.67, "density_g_per_cm3": 6.52, "volume_Å3_per_atom": 10.74, "magnetic_order": "none", "formation_energy_with_spin_orbit_eV_per_atom": -2.158, "band_gap_with_spin_orbit_eV": 1.21, "least_direct_gap_with_spin_orbit_eV": 1.62, "dimensions_of_bonding": 3, "is_polar": false, "nearest_neighbours_Å": {"Mg–O": 2.07, "Hg–O": 2.31}, "neighbours": {"Mg1": "6 O (4 at 2.07 and 2 at 2.09 Å) [MgO₆ octahedron, angles 83 to 97°]", "Mg2": "6 O at 2.21 Å [MgO₆ octahedron, angles 83 to 97°]", "Hg": "6 O (2 at 2.31 and 4 at 2.35 Å) [HgO₆ octahedron, angles 82 to 98°]", "O1": "4 Mg (2 at 2.07 and 2 at 2.21 Å) and 2 Hg at 2.35 Å", "O2": "5 Mg (1 at 2.09 and 4 at 2.21 Å) and 1 Hg at 2.31 Å"}, "shortest_distances_of_other_pairs_Å": {"Mg–Mg": 3.1, "Hg–Hg": 3.1, "Mg–Hg": 3.12}, "lowest_mixture_of_other_formulas": [{"formula": "MgO", "space_group": "Fm-3m", "share_of_atoms": 0.5, "formation_energy_eV_per_atom": -2.973, "structure_is_from": "the Materials Project"}, {"formula": "MgHgO2", "space_group": "R-3m", "share_of_atoms": 0.5, "formation_energy_eV_per_atom": -1.69, "structure_is_by_analogy": true}], "energy_above_that_mixture_meV_per_atom": 171}, "structure": {"cell": {"a": 6.297, "b": 8.805, "c": 3.1}, "sites": [["Mg", "2a", 0, 0, 0], ["Mg", "4f", 0.25, 0.25, 0.5], ["Hg", "2b", 0.5, 0, 0], ["O", "4h", 0.2184, 0, 0.5], ["O", "4i", 0, 0.2371, 0]], "relaxed_in": "r²SCAN", "before_relaxation": {"source": "a guess, made by putting other elements into a known structure and scaling its cell", "space_group": "Cmmm", "cell": {"a": 6.263, "b": 8.89, "c": 3.155}, "sites": [["Mg", "2a", 0, 0, 0], ["Mg", "4f", 0.25, 0.25, 0.5], ["Hg", "2b", 0.5, 0, 0], ["O", "4h", 0.2473, 0, 0.5], ["O", "4i", 0, 0.2474, 0]]}}, "notes_on_the_results": {"notes": ["DFT reaches this structure both by itself and after a learned potential has taken the relaxation's first steps. No distortion of lower symmetry was looked for, except any that an order of spins or orbitals brings, so the crystal may be unstable against one.", "Through its 6 O, Mg1 shares edges with 10 Mg and 2 Hg, and corners with 6 Hg. Through its 6 O, Mg2 shares edges with 8 Mg and 4 Hg, and corners with 6 Mg (Mg–O–Mg 170 to 174°). Through its 6 O, Hg shares edges with 10 Mg and 2 Hg, and corners with 6 Mg.", "No moments survive from a start with parallel spins.", "The band gap is indirect, from the zone-boundary point k = (0, 0, 0.5) to Γ. The least direct gap lies at Γ. Here k is in the reciprocal axes of the conventional cell."]}, "run_times": {"relaxation_and_ground_state": ["The learned potential PET-MAD, first guess at the structure, which DFT may not use (8 atoms): 11 s on 4 vCPUs (AMD EPYC).", "r²SCAN single point, 4 runs (8 atoms): from 3 s (80 k-points) to 7 s (432 k-points) on 4 vCPUs (AMD EPYC), summing to 21 s.", "r²SCAN relaxation, 2 runs (8 atoms): 6 s (120 k-points, 5 steps) and 6 s (80 k-points, 6 steps) on 4 vCPUs (AMD EPYC).", "r²SCAN single point with band energies, 2 runs (8 atoms, 120 k-points): 4 s (bands at 8 k-points) and 8 s (bands at 125 k-points) on 4 vCPUs (AMD EPYC).", "r²SCAN+SOC single point with band energies (8 atoms, 80 k-points, bands at 11 k-points): 8 s on 4 vCPUs (AMD EPYC).", "Together these used 4.3 vCPU-minutes."]}}